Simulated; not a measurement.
{"formula": "LaScW2C3", "space_group": "Cm", "property": "optical response and colour of a metal", "method": {"name": "r²SCAN", "program": "dft", "known_error": "In our tests on 21 metals, its reflectance near 633 nm missed the measured one by 4 percentage points in the median, but by 19 to 28 in copper, TiN and AuAl₂, and in an earlier test by 38 in VN."}, "notes": ["The spectrum is that of independent particles, without local fields or spin–orbit coupling. The free electrons' damping isn't calculated, but taken as 0.1 eV. The transitions between bands are smeared by 0.1 eV, and their lifetimes, which would smooth peaks and dips, are left out.", "A reflectance is a flat surface's at normal incidence, and the colour is that of its mirror reflection in daylight. They and ε are means over polarisations. The film is free-standing and has that mean ε, and the sunlight is AM1.5G. The sphere is far smaller than the wavelength, and a value for a range is a mean over photon energy. The dip is the lowest clear local minimum from 390 to 750 nm, and its place is only rough.", "r²SCAN misplaces the f levels of La, so the transitions from or to them are unreliable.", "The lowest plasmon is taken as the first energy at which ε₁ rises through zero with an ε₂ under 2, or under 5 if that zero is sharp. The strongest peak of energy loss can lie far higher. Over 8 eV ε₁ often grazes zero, so the plasmon can be many eV wide, and another zero could have counted. Its energy hasn't been tested against measurement."], "values": {"unscreened_plasma_energy_of_free_electrons_eV": 2.65, "least_unscreened_plasma_energy_over_polarisations_eV": 1.96, "polarisation_of_plasmon_and_onset": "in the direction in which the crystal conducts best", "lowest_plasmon_eV": 15.17, "interband_onset_eV": null, "reflectance_percent": {"450 nm": 42, "550 nm": 42, "633 nm": 48, "650 nm": 49}, "permittivity_at_633_nm": {"ε1": -0.13, "ε2": 14}, "dip_in_reflectance": {"wavelength_nm": 500, "reflectance_percent": 38}, "interband_ε2": {"0.5 eV": 61, "0.75 eV": 42, "1 eV": 38, "1.25 eV": 30, "1.5 eV": 21, "2 eV": 13, "3 eV": 12, "5 eV": 7.6}, "plasmonic_quality_−ε1/ε2_at_633_nm": 0.01, "colour_CIELAB": {"L*": 71, "a*": 5, "b*": 1, "C*": 5}, "sunlight_absorbed_by_an_opaque_piece_percent": 48, "daylight_through_a_10_nm_film_percent": 36, "width_of_hyperbolic_range_eV": 0.0, "absorption_of_a_small_sphere_in_water_um2_per_um3": {"400 to 700 nm": 16, "700 to 1350 nm": 5.8}, "mean_interband_ε2_from_800_to_2500_nm": 36}, "structure": {"cell": {"a": 11.918, "b": 3.333, "c": 5.773, "beta": 113.93}, "sites": [["La", "2a", 0, 0, 0], ["Sc", "2a", 0.2181, 0, 0.6448], ["W", "2a", 0.4383, 0, 0.4747], ["W", "2a", 0.7563, 0, 0.1167], ["C", "2a", 0.3466, 0, 0.0685], ["C", "2a", 0.6051, 0, 0.7715], ["C", "2a", 0.8428, 0, 0.5286]], "relaxed_in": "r²SCAN", "starting_structure": "a calculated one from the Open Quantum Materials Database"}, "ground_state": {"method": "r²SCAN", "program": "dft", "energy_above_hull_meV_per_atom": 106, "magnetic_order": "none"}, "notes_on_the_results": {"notes": ["The free electrons' plasma energy is 2.65 eV (3.0 along b, 2.9 at 54° from a and 2.0 at 30° from c). The plasmon is given for light polarised in the direction in which the crystal conducts best. That polarisation's ε₁ first rises through zero at 0.55 eV, but with an ε₂ of 55 that is too damped to count as a plasmon. The lowest zero that is sharp, or has little loss, is the plasmon at 15.17 eV.", "Up to 8 eV, the mean ε₂ of the transitions between bands has a local peak of 68 at 0.4 eV. For light polarised in the direction in which the crystal conducts best, the ε₂ of the transitions between bands is already over 1 at 0.3 eV, the lowest energy that is looked at, so no onset is given. A clear window, in which it stays under 1 just above the plasmon, is looked for only where the plasmon lies under 5 eV.", "At 633 nm, by axis, ε is −3.3 + 17i at 54° from c, 0.81 + 11i at 30° from a and 2.1 + 14i along b. Depending on the polarisation, the reflectance runs from 43 to 55%, a contrast of 13 points by the unrounded values.", "The absorption of a small sphere of it in water has no strong, clear peak between 0.5 and 5 eV, but rises to 44 μm² per μm³ by 5 eV. The sphere's plasmon needs ε₁ near −3.5 and a small ε₂.", "From 0.3 eV, the lowest energy that is looked at, to 2.34 eV, ε₁ is negative for one polarisation and positive for another, and that is the widest of several such stretches. But to count as hyperbolic it has to be larger in size than ε₂ in both, and no such range is 0.05 eV wide. Within that stretch it comes nearest at 1.12 eV, where ε is −9.3 + 41i at 55° from a and 7.0 + 31i at 31° from c."]}, "run_times": {"this_property": ["r²SCAN single point with independent-particle optics (7 atoms, 648 k-points, 324-point k-mesh for the optics, 92 bands, k·p interpolation between the k-points): 2.5 min on 4 vCPUs (Intel Xeon)."]}}